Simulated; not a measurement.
{"formula": "CaZnTeO5", "space_group": "C2/c", "property": "refractive index and optical absorption", "method": {"name": "r²SCAN by independent particles, moved to HSE06's gap, without excitons, local fields, phonons or spin–orbit coupling", "program": "dft", "known_error": "In our tests on 54 crystals with direct gaps over 1.2 eV, it missed the refractive index measured below the gap by 3% on average, while Abbe numbers were about a quarter too high, and absorption near the edge was often only half the measured."}, "notes": ["If p, d or f levels of Te form a band edge, spin–orbit coupling mixes them, which can brighten a weak or forbidden transition, though not one that parity forbids, and can shrink the spread between polarisations.", "The onsets share the error of HSE06's gap. In our tests on 31 oxides and halides of Zn, Cd, Ga, In, Ge, Sn or Sb, HSE06's gap was nearly always narrower than the measured one, by 0.55 eV on average.", "The remaining notes are on the crystal's structure and ground state.", "The gap in r²SCAN is typically 20 to 30% too narrow, by our tests."], "structure": {"cell": {"a": 6.67, "b": 9.223, "c": 7.409, "beta": 114.56}, "sites": [["Ca", "4e", 0, 0.3312, 0.25], ["Zn", "4e", 0, 0.6903, 0.25], ["Te", "4a", 0, 0, 0], ["O", "4e", 0, 0.0707, 0.25], ["O", "8f", 0.0972, 0.1944, 0.5866], ["O", "8f", 0.1986, 0.4544, 0.9193]], "relaxed_in": "r²SCAN", "starting_structure": "a calculated one from the Alexandria database"}, "values": {"refractive_index_at_long_wavelengths": 1.85, "electronic_permittivity": 3.4, "refractive_index_at_589_nm": 1.88, "refractive_index_at_589_nm_by_polarisation": {"at 9° from c": 1.85, "nearly perpendicular to the bc plane": 1.89, "along b": 1.89}, "birefringence_at_long_wavelengths": 0.039, "birefringence_at_589_nm": 0.039, "abbe_number": 35, "onset_of_direct_absorption_at_1_per_μm_eV": 4.15, "onset_above_band_gap_eV": 0.33, "onset_of_direct_absorption_at_10_per_μm_eV": 4.96, "direct_absorption_at_589_nm_per_μm": 0, "efficiency_of_an_ideal_solar_cell_0.5_μm_thick_by_direct_absorption_percent": 0.0}, "ground_state": {"method": "r²SCAN", "program": "dft", "energy_above_hull_meV_per_atom": 22, "magnetic_order": "none"}, "notes_on_the_results": {"notes": ["Every transition is moved up by 1.17 eV, which makes the least direct gap 3.82 eV, as in HSE06. That is also its band gap.", "The transition across r²SCAN's least direct gap, at Γ, is forbidden or nearly so: its Kane energy 2|p|²/m is under 0.01 eV. The first transition at that point whose mean Kane energy is 1 eV or more lies 0.27 eV higher.", "Direct absorption that is under 1 per μm, but can still matter in a thick piece, begins at the least direct gap of 3.82 eV.", "Some polarisation reaches 1 per μm at 4.09 eV, and at 4.42 eV all of them do, a spread of 0.33 eV. The first polarisation lies at 26° from a and the last along b, 90° apart.", "Up to 11 eV, the mean ε₂, smoothed, has a peak of 3.8 at 9.6 eV."]}, "run_times": {"this_property": ["HSE06 single point with band energies (16 atoms, 48 k-points, bands at 5 k-points): 36 s on 16 vCPUs (AMD EPYC).", "r²SCAN single point with independent-particle optics, 2 runs (16 atoms, 84 k-points): 25 s (1 k-point for the optics, 35 empty bands) and 5.3 min (56 empty bands) on 4 vCPUs (AMD EPYC).", "Together these used 33 vCPU-minutes."]}}